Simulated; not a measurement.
{"series": "abstraction by a radical, as the crystal changes (reaction: SiH₃(g) + H* → SiH₄(g); face: (001)-2×1; cover of the other sites: H)", "what_changes": "the crystal", "about": "These values are gathered from the members' own records, and the series may have further members that aren't given here. A pair of members is compared in the methods that have both. The methods disagree on it if two put it in opposite orders, each by more than any stated margin, and it's otherwise too close to tell if one is within that margin. Signs are counted likewise. A percentage is null where the mean size is within the margin. Agreement between methods doesn't show that they're right.", "quantities": [{"quantity": "the barrier from the lowest earlier minimum on the surface to the saddle, in eV", "methods_and_checks": [{"for": ["3C-SiC, at a surface Si atom"], "about": "Plane-wave PAW DFT on slabs in the DFT code, with no zero-point terms. A learned potential proposed the structures, r²SCAN+rVV10 converged them, and any other method is a single point on those. This sort of step missed our check against measurements. Against 3 measured activation energies for an H atom to take hydrogen from silicon or diamond, with zero-point terms added and the lowest of our mechanisms for each, r²SCAN+rVV10 was off by 0.15 eV on average (131% of their mean size), and too low in each. Most of that error is diamond's, as silicon has almost no barrier. RPBE has no dispersion term, so can put a state that dispersion binds, as it does a large adsorbed molecule, far too high. The methods' agreement is therefore also counted without it."}, {"for": ["Ge, at a surface Ge atom", "Si, at a surface Si atom", "diamond, at a surface C atom"], "about": "Plane-wave PAW DFT on slabs in the DFT code, with no zero-point terms. A learned potential proposed the structures, r²SCAN+rVV10 converged them, and any other method is a single point on those. This sort of step missed our check against measurements. Against 3 measured activation energies for an H atom to take hydrogen from silicon or diamond, with zero-point terms added and the lowest of our mechanisms for each, r²SCAN+rVV10 was off by 0.15 eV on average (131% of their mean size), and too low in each. Most of that error is diamond's, as silicon has almost no barrier. RPBE has no dispersion term, so can put a state that dispersion binds, as it does a large adsorbed molecule, far too high. The methods' agreement is therefore also counted without it. A value “on a cluster” is a hybrid's on the slab, corrected to the named method on a cluster that is cut from it, and so isn't independent of that hybrid's."}], "members": [{"member": "3C-SiC, at a surface Si atom", "note": "Its own record lists a doubt.", "r²SCAN+rVV10": 0.19, "HSE06-D3(BJ)": 0.24, "rev-vdW-DF2": 0.13, "RPBE": 0.07, "ωB97M-V": 0.36}, {"member": "Ge, at a surface Ge atom", "note": "A path with no barrier was found."}, {"member": "Si, at a surface Si atom", "note": "Its own record lists a doubt.", "r²SCAN+rVV10": 0.06, "CCSD(T) on a cluster": 0.24, "HSE06-D3(BJ)": 0.08, "rev-vdW-DF2": 0.02, "RPBE": -0.01, "ωB97M-V": 0.2}, {"member": "diamond, at a surface C atom", "r²SCAN+rVV10": 0.7, "CCSD(T) on a cluster": 0.9, "HSE06-D3(BJ)": 0.77, "rev-vdW-DF2": 0.69, "RPBE": 0.79, "ωB97M-V": 0.85}], "agreement": {"margin": 0.03, "all methods but RPBE and CCSD(T) on a cluster": {"on_each_member's_sign": {"agree": 2, "disagree": 0, "too_close_to_tell": 1}, "on_each_pair's_order": {"agree": 3, "disagree": 0}}, "all methods": {"on_each_member's_sign": {"agree": 2, "disagree": 0, "too_close_to_tell": 1}, "on_each_pair's_order": {"agree": 3, "disagree": 0}}, "HSE06-D3(BJ) against r²SCAN+rVV10": {"on_each_member's_sign": {"agree": 3, "disagree": 0}, "on_each_pair's_order": {"agree": 3, "disagree": 0}, "mean_difference": 0.0467, "mean_absolute_difference_as_percent_of_the_mean_size": 14.7, "mean_absolute_difference_in_changes_between_members_as_percent_of_their_mean_size": 7.8}, "rev-vdW-DF2 against r²SCAN+rVV10": {"on_each_member's_sign": {"agree": 2, "disagree": 0, "too_close_to_tell": 1}, "on_each_pair's_order": {"agree": 3, "disagree": 0}, "mean_difference": -0.0367, "mean_absolute_difference_as_percent_of_the_mean_size": 11.6, "mean_absolute_difference_in_changes_between_members_as_percent_of_their_mean_size": 7.8}, "ωB97M-V against r²SCAN+rVV10": {"on_each_member's_sign": {"agree": 3, "disagree": 0}, "on_each_pair's_order": {"agree": 3, "disagree": 0}, "mean_difference": 0.153, "mean_absolute_difference_as_percent_of_the_mean_size": 48.4, "mean_absolute_difference_in_changes_between_members_as_percent_of_their_mean_size": 4.7}, "RPBE against r²SCAN+rVV10": {"on_each_member's_sign": {"agree": 2, "disagree": 0, "too_close_to_tell": 1}, "on_each_pair's_order": {"agree": 3, "disagree": 0}, "mean_difference": -0.0333, "mean_absolute_difference_as_percent_of_the_mean_size": 29.5, "mean_absolute_difference_in_changes_between_members_as_percent_of_their_mean_size": 32.8}, "CCSD(T) on a cluster against r²SCAN+rVV10": {"on_each_member's_sign": {"agree": 2, "disagree": 0}, "on_each_pair's_order": {"agree": 1, "disagree": 0}, "mean_difference": 0.19, "mean_absolute_difference_as_percent_of_the_mean_size": 50.0, "mean_absolute_difference_in_changes_between_members_as_percent_of_their_mean_size": 3.1}}}, {"quantity": "the largest rise on the whole way from the reactants to the products, any desorption included, in eV", "methods_and_checks": [{"for": ["3C-SiC, at a surface Si atom"], "about": "Plane-wave PAW DFT on slabs in the DFT code, with no zero-point terms. A learned potential proposed the structures, r²SCAN+rVV10 converged them, and any other method is a single point on those. This sort of step missed our check against measurements. Against 3 measured activation energies for an H atom to take hydrogen from silicon or diamond, with zero-point terms added and the lowest of our mechanisms for each, r²SCAN+rVV10 was off by 0.15 eV on average (131% of their mean size), and too low in each. Most of that error is diamond's, as silicon has almost no barrier. RPBE has no dispersion term, so can put a state that dispersion binds, as it does a large adsorbed molecule, far too high. The methods' agreement is therefore also counted without it."}, {"for": ["Ge, at a surface Ge atom", "Si, at a surface Si atom", "diamond, at a surface C atom"], "about": "Plane-wave PAW DFT on slabs in the DFT code, with no zero-point terms. A learned potential proposed the structures, r²SCAN+rVV10 converged them, and any other method is a single point on those. This sort of step missed our check against measurements. Against 3 measured activation energies for an H atom to take hydrogen from silicon or diamond, with zero-point terms added and the lowest of our mechanisms for each, r²SCAN+rVV10 was off by 0.15 eV on average (131% of their mean size), and too low in each. Most of that error is diamond's, as silicon has almost no barrier. RPBE has no dispersion term, so can put a state that dispersion binds, as it does a large adsorbed molecule, far too high. The methods' agreement is therefore also counted without it. A value “on a cluster” is a hybrid's on the slab, corrected to the named method on a cluster that is cut from it, and so isn't independent of that hybrid's."}], "members": [{"member": "3C-SiC, at a surface Si atom", "note": "Its own record lists a doubt.", "r²SCAN+rVV10": 0.19, "HSE06-D3(BJ)": 0.24, "rev-vdW-DF2": 0.14, "RPBE": 0.18, "ωB97M-V": 0.36}, {"member": "Ge, at a surface Ge atom", "note": "No saddle was found.", "r²SCAN+rVV10": 0.23, "CCSD(T) on a cluster": 0.3, "HSE06-D3(BJ)": 0.34, "rev-vdW-DF2": 0.22, "RPBE": 0.0, "ωB97M-V on a cluster": 0.31}, {"member": "Si, at a surface Si atom", "note": "Its own record lists a doubt.", "r²SCAN+rVV10": 0.22, "CCSD(T) on a cluster": 0.28, "HSE06-D3(BJ)": 0.34, "rev-vdW-DF2": 0.23, "RPBE": 0.17, "ωB97M-V": 0.3}, {"member": "diamond, at a surface C atom", "r²SCAN+rVV10": 0.76, "CCSD(T) on a cluster": 0.9, "HSE06-D3(BJ)": 0.88, "rev-vdW-DF2": 0.81, "RPBE": 0.87, "ωB97M-V": 0.85}], "agreement": {"margin": 0.03, "all methods but RPBE and CCSD(T) on a cluster and ωB97M-V on a cluster": {"on_each_member's_sign": {"agree": 4, "disagree": 0}, "on_each_pair's_order": {"agree": 4, "disagree": 1, "too_close_to_tell": 1}}, "all methods": {"on_each_member's_sign": {"agree": 3, "disagree": 0, "too_close_to_tell": 1}, "on_each_pair's_order": {"agree": 3, "disagree": 2, "too_close_to_tell": 1}}, "HSE06-D3(BJ) against r²SCAN+rVV10": {"on_each_member's_sign": {"agree": 4, "disagree": 0}, "on_each_pair's_order": {"agree": 4, "disagree": 0, "too_close_to_tell": 2}, "mean_difference": 0.1, "mean_absolute_difference_as_percent_of_the_mean_size": 28.6, "mean_absolute_difference_in_changes_between_members_as_percent_of_their_mean_size": 12.8}, "rev-vdW-DF2 against r²SCAN+rVV10": {"on_each_member's_sign": {"agree": 4, "disagree": 0}, "on_each_pair's_order": {"agree": 4, "disagree": 0, "too_close_to_tell": 2}, "mean_difference": 0.0, "mean_absolute_difference_as_percent_of_the_mean_size": 8.6, "mean_absolute_difference_in_changes_between_members_as_percent_of_their_mean_size": 18.6}, "ωB97M-V against r²SCAN+rVV10": {"on_each_member's_sign": {"agree": 3, "disagree": 0}, "on_each_pair's_order": {"agree": 2, "disagree": 0, "too_close_to_tell": 1}, "mean_difference": 0.113, "mean_absolute_difference_as_percent_of_the_mean_size": 29.1, "mean_absolute_difference_in_changes_between_members_as_percent_of_their_mean_size": 15.8}, "RPBE against r²SCAN+rVV10": {"on_each_member's_sign": {"agree": 3, "disagree": 0, "too_close_to_tell": 1}, "on_each_pair's_order": {"agree": 3, "disagree": 1, "too_close_to_tell": 2}, "mean_difference": -0.045, "mean_absolute_difference_as_percent_of_the_mean_size": 28.6, "mean_absolute_difference_in_changes_between_members_as_percent_of_their_mean_size": 61.6}, "CCSD(T) on a cluster against r²SCAN+rVV10": {"on_each_member's_sign": {"agree": 3, "disagree": 0}, "on_each_pair's_order": {"agree": 2, "disagree": 0, "too_close_to_tell": 1}, "mean_difference": 0.09, "mean_absolute_difference_as_percent_of_the_mean_size": 22.3, "mean_absolute_difference_in_changes_between_members_as_percent_of_their_mean_size": 14.8}}}, {"quantity": "the saddle's energy from the gas, in eV", "methods_and_checks": [{"for": ["3C-SiC, at a surface Si atom"], "about": "Plane-wave PAW DFT on slabs in the DFT code, with no zero-point terms. A learned potential proposed the structures, r²SCAN+rVV10 converged them, and any other method is a single point on those. This sort of step missed our check against measurements. Against 3 measured activation energies for an H atom to take hydrogen from silicon or diamond, with zero-point terms added and the lowest of our mechanisms for each, r²SCAN+rVV10 was off by 0.15 eV on average (131% of their mean size), and too low in each. Most of that error is diamond's, as silicon has almost no barrier. RPBE has no dispersion term, so can put a state that dispersion binds, as it does a large adsorbed molecule, far too high. The methods' agreement is therefore also counted without it."}, {"for": ["Ge, at a surface Ge atom", "Si, at a surface Si atom", "diamond, at a surface C atom"], "about": "Plane-wave PAW DFT on slabs in the DFT code, with no zero-point terms. A learned potential proposed the structures, r²SCAN+rVV10 converged them, and any other method is a single point on those. This sort of step missed our check against measurements. Against 3 measured activation energies for an H atom to take hydrogen from silicon or diamond, with zero-point terms added and the lowest of our mechanisms for each, r²SCAN+rVV10 was off by 0.15 eV on average (131% of their mean size), and too low in each. Most of that error is diamond's, as silicon has almost no barrier. RPBE has no dispersion term, so can put a state that dispersion binds, as it does a large adsorbed molecule, far too high. The methods' agreement is therefore also counted without it. A value “on a cluster” is a hybrid's on the slab, corrected to the named method on a cluster that is cut from it, and so isn't independent of that hybrid's."}], "members": [{"member": "3C-SiC, at a surface Si atom", "note": "Its own record lists a doubt.", "r²SCAN+rVV10": -0.05, "HSE06-D3(BJ)": -0.16, "rev-vdW-DF2": -0.13, "RPBE": 0.18, "ωB97M-V": 0.08}, {"member": "Ge, at a surface Ge atom", "note": "A path with no barrier was found."}, {"member": "Si, at a surface Si atom", "note": "Its own record lists a doubt.", "r²SCAN+rVV10": -0.14, "CCSD(T) on a cluster": -0.02, "HSE06-D3(BJ)": -0.26, "rev-vdW-DF2": -0.2, "RPBE": 0.17, "ωB97M-V": -0.07}, {"member": "diamond, at a surface C atom", "r²SCAN+rVV10": 0.53, "CCSD(T) on a cluster": 0.71, "HSE06-D3(BJ)": 0.55, "rev-vdW-DF2": 0.52, "RPBE": 0.87, "ωB97M-V": 0.66}], "agreement": {"margin": 0.03, "all methods but RPBE and CCSD(T) on a cluster": {"on_each_member's_sign": {"agree": 2, "disagree": 1}, "on_each_pair's_order": {"agree": 3, "disagree": 0}}, "all methods": {"on_each_member's_sign": {"agree": 1, "disagree": 2}, "on_each_pair's_order": {"agree": 2, "disagree": 0, "too_close_to_tell": 1}}, "HSE06-D3(BJ) against r²SCAN+rVV10": {"on_each_member's_sign": {"agree": 3, "disagree": 0}, "on_each_pair's_order": {"agree": 3, "disagree": 0}, "mean_difference": -0.07, "mean_absolute_difference_as_percent_of_the_mean_size": 34.7, "mean_absolute_difference_in_changes_between_members_as_percent_of_their_mean_size": 20.9}, "rev-vdW-DF2 against r²SCAN+rVV10": {"on_each_member's_sign": {"agree": 3, "disagree": 0}, "on_each_pair's_order": {"agree": 3, "disagree": 0}, "mean_difference": -0.05, "mean_absolute_difference_as_percent_of_the_mean_size": 20.8, "mean_absolute_difference_in_changes_between_members_as_percent_of_their_mean_size": 10.4}, "ωB97M-V against r²SCAN+rVV10": {"on_each_member's_sign": {"agree": 2, "disagree": 1}, "on_each_pair's_order": {"agree": 3, "disagree": 0}, "mean_difference": 0.11, "mean_absolute_difference_as_percent_of_the_mean_size": 45.8, "mean_absolute_difference_in_changes_between_members_as_percent_of_their_mean_size": 9.0}, "RPBE against r²SCAN+rVV10": {"on_each_member's_sign": {"agree": 1, "disagree": 2}, "on_each_pair's_order": {"agree": 2, "disagree": 0, "too_close_to_tell": 1}, "mean_difference": 0.293, "mean_absolute_difference_as_percent_of_the_mean_size": 122.2, "mean_absolute_difference_in_changes_between_members_as_percent_of_their_mean_size": 16.4}, "CCSD(T) on a cluster against r²SCAN+rVV10": {"on_each_member's_sign": {"agree": 1, "disagree": 0, "too_close_to_tell": 1}, "on_each_pair's_order": {"agree": 1, "disagree": 0}, "mean_difference": 0.15, "mean_absolute_difference_as_percent_of_the_mean_size": 44.8, "mean_absolute_difference_in_changes_between_members_as_percent_of_their_mean_size": 9.0}}}, {"quantity": "the adsorption energy, in eV", "methods_and_checks": [{"for": ["3C-SiC, at a surface Si atom"], "about": "Plane-wave PAW DFT on slabs in the DFT code, with no zero-point terms. A learned potential proposed the structures, r²SCAN+rVV10 converged them, and any other method is a single point on those. This sort of step missed our check against measurements. Against 3 measured activation energies for an H atom to take hydrogen from silicon or diamond, with zero-point terms added and the lowest of our mechanisms for each, r²SCAN+rVV10 was off by 0.15 eV on average (131% of their mean size), and too low in each. Most of that error is diamond's, as silicon has almost no barrier. RPBE has no dispersion term, so can put a state that dispersion binds, as it does a large adsorbed molecule, far too high. The methods' agreement is therefore also counted without it."}, {"for": ["Si, at a surface Si atom", "diamond, at a surface C atom"], "about": "Plane-wave PAW DFT on slabs in the DFT code, with no zero-point terms. A learned potential proposed the structures, r²SCAN+rVV10 converged them, and any other method is a single point on those. This sort of step missed our check against measurements. Against 3 measured activation energies for an H atom to take hydrogen from silicon or diamond, with zero-point terms added and the lowest of our mechanisms for each, r²SCAN+rVV10 was off by 0.15 eV on average (131% of their mean size), and too low in each. Most of that error is diamond's, as silicon has almost no barrier. RPBE has no dispersion term, so can put a state that dispersion binds, as it does a large adsorbed molecule, far too high. The methods' agreement is therefore also counted without it. A value “on a cluster” is a hybrid's on the slab, corrected to the named method on a cluster that is cut from it, and so isn't independent of that hybrid's."}], "members": [{"member": "3C-SiC, at a surface Si atom", "note": "Its own record lists a doubt.", "r²SCAN+rVV10": -0.25, "HSE06-D3(BJ)": -0.4, "rev-vdW-DF2": -0.26, "RPBE": 0.11, "ωB97M-V": -0.28}, {"member": "Si, at a surface Si atom", "note": "Its own record lists a doubt.", "r²SCAN+rVV10": -0.2, "CCSD(T) on a cluster": -0.26, "HSE06-D3(BJ)": -0.34, "rev-vdW-DF2": -0.22, "RPBE": 0.17, "ωB97M-V": -0.27}, {"member": "diamond, at a surface C atom", "r²SCAN+rVV10": -0.18, "CCSD(T) on a cluster": -0.19, "HSE06-D3(BJ)": -0.22, "rev-vdW-DF2": -0.17, "RPBE": 0.07, "ωB97M-V": -0.19}], "agreement": {"margin": 0.03, "all methods but RPBE and CCSD(T) on a cluster": {"on_each_member's_sign": {"agree": 3, "disagree": 0}, "on_each_pair's_order": {"agree": 1, "disagree": 0, "too_close_to_tell": 2}}, "all methods": {"on_each_member's_sign": {"agree": 0, "disagree": 3}, "on_each_pair's_order": {"agree": 0, "disagree": 2, "too_close_to_tell": 1}}, "HSE06-D3(BJ) against r²SCAN+rVV10": {"on_each_member's_sign": {"agree": 3, "disagree": 0}, "on_each_pair's_order": {"agree": 2, "disagree": 0, "too_close_to_tell": 1}, "mean_difference": -0.11, "mean_absolute_difference_as_percent_of_the_mean_size": 52.4, "mean_absolute_difference_in_changes_between_members_as_percent_of_their_mean_size": 157.1}, "rev-vdW-DF2 against r²SCAN+rVV10": {"on_each_member's_sign": {"agree": 3, "disagree": 0}, "on_each_pair's_order": {"agree": 2, "disagree": 0, "too_close_to_tell": 1}, "mean_difference": -0.00667, "mean_absolute_difference_as_percent_of_the_mean_size": 6.3, "mean_absolute_difference_in_changes_between_members_as_percent_of_their_mean_size": 42.9}, "ωB97M-V against r²SCAN+rVV10": {"on_each_member's_sign": {"agree": 3, "disagree": 0}, "on_each_pair's_order": {"agree": 1, "disagree": 0, "too_close_to_tell": 2}, "mean_difference": -0.0367, "mean_absolute_difference_as_percent_of_the_mean_size": 17.5, "mean_absolute_difference_in_changes_between_members_as_percent_of_their_mean_size": 85.7}, "RPBE against r²SCAN+rVV10": {"on_each_member's_sign": {"agree": 0, "disagree": 3}, "on_each_pair's_order": {"agree": 1, "disagree": 1, "too_close_to_tell": 1}, "mean_difference": 0.327, "mean_absolute_difference_as_percent_of_the_mean_size": 155.6, "mean_absolute_difference_in_changes_between_members_as_percent_of_their_mean_size": 171.4}, "CCSD(T) on a cluster against r²SCAN+rVV10": {"on_each_member's_sign": {"agree": 2, "disagree": 0}, "on_each_pair's_order": {"agree": 0, "disagree": 0, "too_close_to_tell": 1}, "mean_difference": -0.035, "mean_absolute_difference_as_percent_of_the_mean_size": 18.4, "mean_absolute_difference_in_changes_between_members_as_percent_of_their_mean_size": null}}}, {"quantity": "the reaction energy, in eV", "methods_and_checks": [{"for": ["3C-SiC, at a surface Si atom"], "about": "Plane-wave PAW DFT on slabs in the DFT code, with no zero-point terms. A learned potential proposed the structures, r²SCAN+rVV10 converged them, and any other method is a single point on those. This sort of step missed our check against measurements. Against 3 measured activation energies for an H atom to take hydrogen from silicon or diamond, with zero-point terms added and the lowest of our mechanisms for each, r²SCAN+rVV10 was off by 0.15 eV on average (131% of their mean size), and too low in each. Most of that error is diamond's, as silicon has almost no barrier. RPBE has no dispersion term, so can put a state that dispersion binds, as it does a large adsorbed molecule, far too high. The methods' agreement is therefore also counted without it."}, {"for": ["Ge, at a surface Ge atom", "Si, at a surface Si atom", "diamond, at a surface C atom"], "about": "Plane-wave PAW DFT on slabs in the DFT code, with no zero-point terms. A learned potential proposed the structures, r²SCAN+rVV10 converged them, and any other method is a single point on those. This sort of step missed our check against measurements. Against 3 measured activation energies for an H atom to take hydrogen from silicon or diamond, with zero-point terms added and the lowest of our mechanisms for each, r²SCAN+rVV10 was off by 0.15 eV on average (131% of their mean size), and too low in each. Most of that error is diamond's, as silicon has almost no barrier. RPBE has no dispersion term, so can put a state that dispersion binds, as it does a large adsorbed molecule, far too high. The methods' agreement is therefore also counted without it. A value “on a cluster” is a hybrid's on the slab, corrected to the named method on a cluster that is cut from it, and so isn't independent of that hybrid's."}], "members": [{"member": "3C-SiC, at a surface Si atom", "note": "Its own record lists a doubt.", "r²SCAN+rVV10": -0.27, "HSE06-D3(BJ)": -0.21, "rev-vdW-DF2": -0.31, "RPBE": -0.34, "ωB97M-V": -0.23}, {"member": "Ge, at a surface Ge atom", "r²SCAN+rVV10": -0.82, "CCSD(T) on a cluster": -0.86, "HSE06-D3(BJ)": -0.85, "rev-vdW-DF2": -0.94, "RPBE": -0.93, "ωB97M-V on a cluster": -0.95}, {"member": "Si, at a surface Si atom", "note": "Its own record lists a doubt.", "r²SCAN+rVV10": -0.49, "CCSD(T) on a cluster": -0.47, "HSE06-D3(BJ)": -0.54, "rev-vdW-DF2": -0.53, "RPBE": -0.53, "ωB97M-V": -0.48}, {"member": "diamond, at a surface C atom", "r²SCAN+rVV10": 0.58, "CCSD(T) on a cluster": 0.68, "HSE06-D3(BJ)": 0.65, "rev-vdW-DF2": 0.64, "RPBE": 0.55, "ωB97M-V": 0.64}], "agreement": {"margin": 0.03, "all methods but RPBE and CCSD(T) on a cluster and ωB97M-V on a cluster": {"on_each_member's_sign": {"agree": 4, "disagree": 0}, "on_each_pair's_order": {"agree": 6, "disagree": 0}}, "all methods": {"on_each_member's_sign": {"agree": 4, "disagree": 0}, "on_each_pair's_order": {"agree": 6, "disagree": 0}}, "HSE06-D3(BJ) against r²SCAN+rVV10": {"on_each_member's_sign": {"agree": 4, "disagree": 0}, "on_each_pair's_order": {"agree": 6, "disagree": 0}, "mean_difference": 0.0125, "mean_absolute_difference_as_percent_of_the_mean_size": 9.7, "mean_absolute_difference_in_changes_between_members_as_percent_of_their_mean_size": 10.2}, "rev-vdW-DF2 against r²SCAN+rVV10": {"on_each_member's_sign": {"agree": 4, "disagree": 0}, "on_each_pair's_order": {"agree": 6, "disagree": 0}, "mean_difference": -0.035, "mean_absolute_difference_as_percent_of_the_mean_size": 12.0, "mean_absolute_difference_in_changes_between_members_as_percent_of_their_mean_size": 12.2}, "ωB97M-V against r²SCAN+rVV10": {"on_each_member's_sign": {"agree": 3, "disagree": 0}, "on_each_pair's_order": {"agree": 3, "disagree": 0}, "mean_difference": 0.0367, "mean_absolute_difference_as_percent_of_the_mean_size": 8.2, "mean_absolute_difference_in_changes_between_members_as_percent_of_their_mean_size": 4.7}, "RPBE against r²SCAN+rVV10": {"on_each_member's_sign": {"agree": 4, "disagree": 0}, "on_each_pair's_order": {"agree": 6, "disagree": 0}, "mean_difference": -0.0625, "mean_absolute_difference_as_percent_of_the_mean_size": 11.6, "mean_absolute_difference_in_changes_between_members_as_percent_of_their_mean_size": 6.1}, "CCSD(T) on a cluster against r²SCAN+rVV10": {"on_each_member's_sign": {"agree": 3, "disagree": 0}, "on_each_pair's_order": {"agree": 3, "disagree": 0}, "mean_difference": 0.0267, "mean_absolute_difference_as_percent_of_the_mean_size": 8.5, "mean_absolute_difference_in_changes_between_members_as_percent_of_their_mean_size": 10.0}}}]}